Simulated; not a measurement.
{"formula": "Zr2Ni2In", "space_group": "P4_2/mnm", "property": "orbital make-up of the electronic states", "method": {"name": "r²SCAN, with Löwdin's projections of the states", "program": "our DFT code", "known_error": "In our tests on 61 crystals, our DFT code and VASP agreed within 0.05 eV on a centre and 1 point on a share nine times in ten, but another choice of orbitals often changes a share by 10 to 60% of itself, and typically moves a centre by 0.1 eV, or by 0.3 for an early metal's d and 0.7 for a metal's p."}, "notes": ["Our DFT code projects the states on free atoms' orbitals, made orthogonal by Löwdin's method, and our own script averages over energy, so counts and shares are approximate.", "A shell's centre is the mean energy of the middle 80% of its filled states, over all its element's atoms, and its marks are the means around their 10% and 90% points. Its count includes its share of the bonds, so a formally empty shell has one too.", "Energies are from the Fermi level, and states are counted down to −12 eV, or −17 for Zr 4d, In 5s and In 5p. A shell may have gaps between its marks, so its centre is a mean and needn't be a level. Weight in a distant band can pull a mark far out, and the centre too.", "Densities of states are of both spins, and are converged to about 5%, except beside narrow peaks and in dips. Those at the Fermi level are averaged over about 0.1 eV, so beside a steep edge they take in its tail.", "The rest of the states lies in shells that aren't named, such as most elements' outer s, or in no orbital, as between the atoms. Most metals' empty p shells aren't projected on, so their neighbours' counts and shares take in part of that weight.", "These states are calculated without spin–orbit coupling, which would split In 5p."], "values": {"filled_shells": {"Zr 4d": {"electrons_per_atom": 3.1, "centre_eV": -2.29, "lower_mark_eV": -4.6, "upper_mark_eV": -0.4}, "Ni 3d": {"electrons_per_atom": 8.8, "centre_eV": -2.17, "lower_mark_eV": -3.2, "upper_mark_eV": -1.1}, "In 5s": {"electrons_per_atom": 1.1, "centre_eV": -6.32, "lower_mark_eV": -7.9, "upper_mark_eV": -2.8}, "In 5p": {"electrons_per_atom": 2.5, "centre_eV": -2.77, "lower_mark_eV": -5.6, "upper_mark_eV": -0.5}}, "states_at_the_fermi_level_per_eV_per_atom": 0.57, "mean_states_per_eV_per_atom_in_ranges_from_the_fermi_level": {"−1.5 to 0 eV": 0.9, "−0.3 to 0 eV": 0.73, "0 to 0.3 eV": 0.5, "0 to 1.5 eV": 0.58}, "shares_at_the_fermi_level_percent": {"Zr 4d": 48, "Ni 3d": 22, "In 5p": 12, "In 5s": 1, "the rest": 17}, "states_at_the_fermi_level_per_eV_per_atom_of_its_element": {"Zr 4d": 0.69, "Ni 3d": 0.32, "In 5s": 0.018, "In 5p": 0.34}}, "structure": {"cell": {"a": 7.169, "c": 6.656}, "sites": [["Zr", "4f", 0.1607, 0.1607, 0], ["Zr", "4g", 0.3251, 0.6749, 0], ["Ni", "8j", 0.375, 0.375, 0.2301], ["In", "4d", 0, 0.5, 0.25]], "relaxed_in": "r²SCAN", "starting_structure": "a calculated one from the Materials Project"}, "ground_state": {"method": "r²SCAN", "program": "our DFT code", "energy_above_hull_meV_per_atom": 0, "magnetic_order": "none"}, "notes_on_the_results": {"notes": ["Within 1.5 eV of the Fermi level the density of states, per eV and atom and averaged over about 0.1 eV, is highest (1.39) at −1.35 eV. Within 1.5 eV of the Fermi level it is lowest (0.28) at +0.75 eV."]}, "run_times": {"this_property": ["Our DFT code, r²SCAN single point with density of states (20 atoms, 150 k-points, 810-point k-mesh for the density of states): 65 s on 16 vCPUs (Intel Xeon)."]}}